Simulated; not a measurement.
{"formula": "ScRhIr2B2", "space_group": "Cmmm", "property": "electric field gradients and quadrupole couplings", "method": {"name": "r²SCAN", "program": "dft", "known_error": "These runs use the DFT code's usual PAW data, as the ground state did."}, "notes": ["The gradients are for atoms at rest. Vzz is the tensor's principal value of largest size. A coupling is the size of eQVzz/h, for the isotope's tabulated quadrupole moment Q (Stone, IAEA, INDC(NDS)-0833, 2021).", "Spin–orbit coupling is left out, which can move the gradients at and beside Ir. In our tests it moved some heavy elements' by next to nothing, and Bi's in Bi₂Se₃ by over half.", "The gradients are those of the magnetic state, whose order, uneven filling of the orbitals or slight distortion can give a site a gradient or an asymmetry that the structure's symmetry forbids. Where it makes a site's atoms differ, the largest is given. An NQR line leaves out the hyperfine field of that order, which would split it.", "The remaining notes are on the crystal's structure and ground state.", "r²SCAN can give a metal moments that are too large, or that the real one lacks, and can choose the wrong order."], "caution": "Some of these results are doubtful; see the notes after them.", "values": {"sites": {"Sc": {"Vzz_1e21_V_per_m2": -0.39, "asymmetry": 0.69, "isotope": "45Sc", "quadrupole_coupling_size_MHz": 2.1, "highest_NQR_line_MHz": 0.427}, "Rh": {"Vzz_1e21_V_per_m2": 1.58, "asymmetry": 0.69}, "Ir": {"Vzz_1e21_V_per_m2": -8.32, "asymmetry": 0.97, "isotope": "191Ir", "quadrupole_coupling_size_MHz": 164, "highest_NQR_line_MHz": 94.1}, "B": {"Vzz_1e21_V_per_m2": -0.08, "asymmetry": 0.06, "isotope": "11B", "quadrupole_coupling_size_MHz": 0.082, "highest_NQR_line_MHz": 0.041}}}, "structure": {"cell": {"a": 5.528, "b": 9.498, "c": 2.912}, "sites": [["Sc", "2a", 0, 0, 0], ["Rh", "2c", 0.5, 0, 0.5], ["Ir", "4f", 0.25, 0.25, 0.5], ["B", "4i", 0, 0.3341, 0]], "relaxed_in": "r²SCAN", "starting_structure": "a calculated one, made by putting other elements into a structure from the Materials Project or the Crystallography Open Database and relaxing it with the learned potential PET-OMat"}, "ground_state": {"method": "r²SCAN", "program": "dft", "energy_above_hull_meV_per_atom": 63, "magnetic_order": "antiferromagnetic", "kind_of_order_is_decided_in_this_method": false}, "notes_on_the_results": {"notes": ["By Löwdin's projections in the DFT code, Ir's d orbitals hold 7.87 electrons, and dxy + dx²−y² − (dxz + dyz)/2 − dz² is +0.26, with z along the axis of Vzz. These counts move charge from anions to cations, so they compare only between sites with like neighbours, and to about 0.03 electron. A positive imbalance makes Vzz more positive, but uneven p orbitals, which aren't counted, often outweigh it.", "The gradient at Ir is less sure than the known error says.", "At Sc, Rh and B, a coarser mesh of k-points may change the gradient by up to a quarter, or by 0.04 × 10²¹ V/m² where it is small.", "Where the asymmetry is near 1, Vzz's sign and axis say little.", "The remaining notes are on the crystal's structure and ground state.", "The magnetic order is undecided, since the lowest states are too close to rank with confidence."]}, "run_times": {"this_property": ["r²SCAN single point with electric field gradients (12 atoms, 1,200 k-points, spin-polarised): 30 s on 16 vCPUs (AMD EPYC).", "r²SCAN single point with electric field gradients on a coarser k-mesh as a check (12 atoms, 576 k-points, spin-polarised): 78 s on 4 vCPUs (Intel Xeon).", "r²SCAN single point (12 atoms, 576 k-points, spin-polarised): 44 s on 16 vCPUs (AMD EPYC).", "Together these used 25 vCPU-minutes."]}}